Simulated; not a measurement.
{"formula": "CoRhS4", "space_group": "P2_1/c", "property": "plasma frequency and Fermi velocity", "method": {"name": "r²SCAN", "program": "The DFT code and BoltzTraP2 26.3.1", "known_error": "In our tests on 28 metals, its plasma frequencies missed the measured ones by 13% in the median and were mostly too high, most of all in the magnets Fe and FeSn, at 1.7 and 2.6 times the measured."}, "notes": ["BoltzTraP2 interpolated the bands from 846 irreducible k-points. The sums over the Fermi surface are at 300 K, without spin–orbit coupling. The plasma frequency is Drude's, unscreened. All electrons are taken to have one mean free path λ, which isn't calculated. Correlations that make electrons heavier are left out.", "These are the figures of the magnetic order that is given, and can change much with that order.", "The remaining notes are on the crystal's structure and ground state.", "Without a U, r²SCAN can turn an insulating sulfide or selenide with moments into a metal, as r²SCAN did GaV₄S₈ in our tests, though most such metals had no gap in HSE06 either.", "r²SCAN can give a metal moments that are too large, or that the real one lacks, and can choose the wrong order."], "structure": {"cell": {"a": 5.673, "b": 5.636, "c": 5.643, "beta": 90.05}, "sites": [["Co", "2a", 0, 0, 0], ["Rh", "2d", 0.5, 0, 0.5], ["S", "4e", 0.103, 0.1089, 0.6099], ["S", "4e", 0.3878, 0.6071, 0.6069]], "relaxed_in": "r²SCAN", "starting_structure": "a calculated one from the Materials Project"}, "values": {"plasma_frequency_eV": 1.92, "rms_fermi_velocity_1e5_m_per_s": 3.04, "resistivity_times_mean_free_path_1e-16_ohm_m2": 49.5, "lowest_plasma_frequency_eV": 1.88, "highest_plasma_frequency_eV": 1.99, "resistivity_times_mean_free_path_along_best_axis_1e-16_ohm_m2": 42.2, "resistivity_times_mean_free_path_along_worst_axis_1e-16_ohm_m2": 57.8, "spin_polarisation_of_current_percent": 97}, "ground_state": {"method": "r²SCAN", "program": "dft", "energy_above_hull_meV_per_atom": 6, "magnetic_order": "ferromagnetic"}, "notes_on_the_results": {"notes": ["The plasma frequency is 1.99 eV at 10° from [101], 1.89 along b and 1.88 at 10° from [10−1], with a root mean square of 1.92.", "The resistivity times λ is 42.2 × 10⁻¹⁶ Ω m² at 7° from the normal to the bc plane, 50.9 along b and 57.8 at 7° from c, with a harmonic mean of 49.5.", "The mean plasma frequency is 1.91 eV for the majority spin and 0.22 eV for the minority spin, which add in squares. In these sums the two spins have 0.21 and 0.02 states per eV and atom, with root-mean-square velocities of 3.17 and 1.16 × 10⁵ m/s. With one relaxation time, the current's spin polarisation is 97%, in favour of the majority spin."]}, "run_times": {"this_property": ["r²SCAN single point with band energies, 6 runs (12 atoms, 560 k-points, spin-polarised): from 29 s to 41 s (both of those: bands at 423 k-points) on 16 vCPUs (AMD EPYC), summing to 3.4 min.", "BoltzTraP2, band interpolation and Boltzmann transport, 3 runs (12 atoms): from 3 s (8 bands, 116 irreducible k-points) to 7 s (9 bands, 846 irreducible k-points) on 4 vCPUs (AMD EPYC), summing to 14 s.", "Together these used 55 vCPU-minutes."]}}